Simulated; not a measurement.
{"film": "amorphous In–Ga–Zn oxide (In:Ga:Zn = 1:3:6)", "defect": "an oxygen vacancy", "method": "Plane-wave PAW DFT in VASP 6.6.1, with the potentials In_d, Ga_d_GW, Zn, O and H, at 450 eV, in a periodic amorphous cell of about 72 metal atoms, made self-consistent at the one k-point (¼, ¼, ¼). Each run begins with a rough one in PBEsol, which in a charged cell gives a BRMIX warning, as it starts from neutral atoms. Every run is a single point at a structure that r²SCAN relaxed in our DFT code, in a cell that a learned potential had quenched. A defect's structure is a minimum from a search about one site. It needn't be the lowest there, nor its charge the stable one. The cell has one defect for about 100 O, and a uniform background cancels any charge. Its O are matched to the perfect film's by the least movement, which also names any vacant site, and a distance from the defect is from the nearest of that site and its H. r²SCAN and LAK are meta-GGAs, and HSE06 is a screened hybrid. A hyperfine coupling, as ESR or ENDOR sees it, is between the cell's one unpaired electron and a nucleus, with the atoms at rest, scalar relativity and no spin–orbit coupling. It has an isotropic (Fermi contact) part and a dipolar one, and its principal values include both. The core's polarisation is included for O, and left out for the metals. The nuclear g-factors are 5.586 for ¹H, −0.758 for ¹⁷O, 1.231 for ¹¹⁵In, 1.344 for ⁶⁹Ga and 0.350 for ⁶⁷Zn, from PySCF's table. An atom's spin is that within its own sphere, so the atoms' spins add up to less than one, and H's small sphere holds only about 37% of a neutral H atom's. The spread is the share of the atoms over which the spin lies, by the participation ratio of their spins' sizes. The pattern's standard deviation is that in field of all the ESR lines together, resolved splittings included, from the couplings of all the cell's In, Ga and H, taken as those isotopes, over all directions, at a g of 2 and in a much greater field. It isn't one line's width, and where one nucleus gives most of it, ESR may see separate lines. In, Ga and Zn count as bonded to O within 2.65, 2.35 and 2.5 Å, and to H within 2.45, 2.2 and 2.25, and H to O within 1.3.", "film's_making": "The film is modelled by 8 cubic, periodic and stoichiometric cells of 154 atoms, with no surface and no hydrogen of their own. A learned potential cooled each from a melt, at 10 K/ps from 1,900 to 700 K, at no pressure. r²SCAN relaxed the cells to zero pressure, though a cube keeps a shear stress of about 1 GPa, and aged them: it put a vacancy (neutral, and +2) or a proton at each O, or a hydride beside each metal atom, relaxed, undid that and relaxed again, and kept any form that was over 0.04 eV lower with no O–O or metal–metal bond. A wider search can still find lower ones. A sputtered or ALD film isn't made so, and its structure may differ.", "known_errors": "Such a form is almost never the stable one, and many sites have none. Of about 2,100, 99% lay over the mean of the two neighbouring charges in HSE06, and a neutral H atom by 1.7 to 3.2 eV. In eight small radicals in r²SCAN, each element's largest principal values were on average within 3% of those of PySCF with all electrons. In another, whose spin lies in a p orbital of O, r²SCAN's isotropic part there was 50% too large, and HSE06's 4%. At a Zn with spin in its d shell, the core's term that is left out can exceed the isotropic coupling. In six defects' cells in r²SCAN, four k-points moved the largest isotropic coupling by at most 3%, though in three the gap closed, so a larger cell, which wasn't tried, might not hold the electron so. LAK's and HSE06's values are at r²SCAN's structure, and would differ at their own. No second code has repeated a film.", "lab_check": "Against the largest principal values at ten nuclei, of interstitial Zn in ZnSe, H in CaF₂, muonium in MgO and the radicals ZnH, GaO and InO, HSE06's median miss was 5%, with eight within 30%, which passes our bars of 15% and three quarters. r²SCAN's was 5%, and LAK's 6%. But the only Ga and In among them, in GaO and InO, were 46 and 68% too small in HSE06, 30 and 44% in r²SCAN, and 10 and 12% in LAK. We found no measured coupling of a vacancy, or in a film.", "series": "Hyperfine couplings: oxygen vacancies in amorphous In–Ga–Zn oxide (In:Ga:Zn = 1:3:6)", "cell": {"name": "cell 7, site 91", "atoms_with_no_defect": "In7 Ga21 Zn42 O84", "side_Å": 12.59, "film's_density_g/cm³": 5.44}, "charge": "+1", "metals_about_the_vacant_site_in_the_perfect_film": "Zn4", "atoms_within_4_Å_of_the_defect_or_described_below,_by_their_numbers_in_this_cell,_xyz_in_Å": "the vacant site: 0.00 0.00 0.00; Zn 63: 0.67 1.15 -1.23; Zn 67: 1.19 0.81 1.55; Zn 48: 0.90 -1.86 -1.72; Zn 41: -2.76 0.38 0.26; O 148: 2.10 -0.82 1.72; O 145: 2.47 -0.92 -1.38; O 80: -0.22 0.69 -2.89; O 100: -0.34 2.88 -1.22; O 77: -2.84 -0.78 -1.33; O 111: -0.81 -2.04 -2.42; O 109: -2.61 -0.56 1.91; O 99: 0.20 1.02 3.23; Ga 11: -1.73 -0.41 -2.96; O 83: -2.60 2.27 0.24; Zn 69: 3.28 -1.35 0.34; O 129: 2.32 2.11 -1.89; O 79: 2.46 2.35 1.60; In 0: -1.70 0.21 3.61; In 6: 2.22 -1.91 3.44; In 1: 1.10 4.05 -2.17", "electrons": "one more than O²⁻, OH⁻, H⁻ and H₂ need", "spin's_spread": {"r²SCAN": 0.052, "LAK": 0.054, "HSE06": 0.044}, "atom_with_the_most_spin_in_its_sphere": {"r²SCAN": "Zn 63", "LAK": "Zn 63", "HSE06": "Zn 63"}, "nuclei,_which_are_any_H_and_the_atoms_with_the_most_spin_or_contact_density": [{"nucleus": "⁶⁷Zn of atom 63", "neighbours": "O at 1.94, 2.00 and 2.03 Å; nearest metal Zn at 2.84 Å", "from_the_defect_Å": 1.81, "in_the_perfect_film": "O at 1.93, 1.94, 1.99 and 2.00 Å; nearest metal Zn at 2.83 Å", "moved_from_there_Å": 0.22, "spin_in_s,_p_and_d": {"r²SCAN": "0.080 0.061 -0.003", "LAK": "0.083 0.063 -0.005", "HSE06": "0.085 0.062 -0.002"}, "isotropic_coupling_MHz": {"r²SCAN": 362, "LAK": 359, "HSE06": 375}, "principal_values_MHz": {"r²SCAN": [352, 353, 382], "LAK": [348, 349, 380], "HSE06": [364, 365, 396]}}, {"nucleus": "⁶⁷Zn of atom 67", "neighbours": "O at 1.88, 1.97 and 1.99 Å; nearest metal Zn at 2.84 Å", "from_the_defect_Å": 2.11, "in_the_perfect_film": "O at 1.89, 1.96, 1.98 and 2.07 Å; nearest metal Zn at 3.06 Å", "moved_from_there_Å": 0.23, "spin_in_s,_p_and_d": {"r²SCAN": "0.047 0.050 0.008", "LAK": "0.048 0.050 0.008", "HSE06": "0.052 0.051 0.007"}, "isotropic_coupling_MHz": {"r²SCAN": 212, "LAK": 205, "HSE06": 223}, "principal_values_MHz": {"r²SCAN": [201, 204, 231], "LAK": [193, 196, 225], "HSE06": [212, 214, 242]}}, {"nucleus": "¹⁷O of atom 100", "neighbours_(and_how_many_O_each_metal_has)": "Zn at 1.90 Å (4 O), Zn at 2.00 Å (3 O), Zn at 2.02 Å (5 O), In at 2.09 Å (6 O)", "from_the_defect_Å": 3.14, "in_the_perfect_film": "Zn at 1.90 Å (4 O), Zn at 2.00 Å (4 O), Zn at 2.03 Å (5 O), In at 2.07 Å (6 O)", "moved_from_there_Å": 0.09, "spin_in_s,_p_and_d": {"r²SCAN": "0.005 0.042 0.000", "LAK": "0.005 0.045 0.000", "HSE06": "0.005 0.038 0.000"}, "isotropic_coupling_MHz": {"r²SCAN": -44.5, "LAK": -46.2, "HSE06": -44.3}, "principal_values_MHz": {"r²SCAN": [-36.3, -36.4, -60.8], "LAK": [-37.8, -38.0, -62.6], "HSE06": [-36.5, -36.7, -59.6]}}, {"nucleus": "¹⁷O of atom 148", "neighbours_(and_how_many_O_each_metal_has)": "Zn at 1.88 Å (3 O), Zn at 1.89 Å (4 O), In at 2.04 Å (5 O)", "from_the_defect_Å": 2.84, "in_the_perfect_film": "Zn at 1.89 Å (4 O), Zn at 1.89 Å (4 O), In at 2.02 Å (5 O)", "moved_from_there_Å": 0.29, "spin_in_s,_p_and_d": {"r²SCAN": "0.005 0.034 0.000", "LAK": "0.005 0.039 0.000", "HSE06": "0.005 0.030 0.000"}, "isotropic_coupling_MHz": {"r²SCAN": -45.3, "LAK": -46.8, "HSE06": -45.0}, "principal_values_MHz": {"r²SCAN": [-38.4, -38.7, -58.9], "LAK": [-39.7, -39.9, -60.7], "HSE06": [-38.4, -39.0, -57.6]}}, {"nucleus": "¹¹⁵In of atom 6", "neighbours": "O at 2.04, 2.09, 2.13, 2.16 and 2.21 Å; nearest metal Ga at 2.99 Å", "from_the_defect_Å": 4.52, "in_the_perfect_film": "O at 2.02, 2.08, 2.13, 2.15 and 2.20 Å; nearest metal Ga at 2.99 Å", "moved_from_there_Å": 0.09, "spin_in_s,_p_and_d": {"r²SCAN": "0.004 0.003 0.001", "LAK": "0.004 0.003 0.001", "HSE06": "0.004 0.003 0.001"}, "isotropic_coupling_MHz": {"r²SCAN": 116, "LAK": 100, "HSE06": 102}, "principal_values_MHz": {"r²SCAN": [112, 113, 123], "LAK": [96, 96, 107], "HSE06": [99, 99, 109]}}, {"nucleus": "¹¹⁵In of atom 1", "neighbours": "O at 2.09, 2.10, 2.11, 2.24, 2.30 and 2.31 Å; nearest metal Zn at 2.98 Å", "from_the_defect_Å": 4.73, "in_the_perfect_film": "O at 2.07, 2.10, 2.11, 2.24, 2.30 and 2.36 Å; nearest metal Zn at 2.97 Å", "moved_from_there_Å": 0.08, "spin_in_s,_p_and_d": {"r²SCAN": "0.002 0.000 0.000", "LAK": "0.001 0.000 0.000", "HSE06": "0.002 0.000 0.000"}, "isotropic_coupling_MHz": {"r²SCAN": 48.5, "LAK": 37.2, "HSE06": 41.3}, "principal_values_MHz": {"r²SCAN": [47.9, 48.0, 49.7], "LAK": [36.6, 36.8, 38.3], "HSE06": [40.7, 40.8, 42.6]}}], "ESR_pattern's_standard_deviation_mT": {"whole": {"r²SCAN": 13.4, "LAK": 11.3, "HSE06": 11.6}, "without_the_nucleus_that_adds_most": {"r²SCAN": 6.0, "LAK": 4.6, "HSE06": 4.9}}, "run_times": ["r²SCAN single point with spin, and hyperfine couplings, in VASP (153 atoms): 1,303 s on 16 vCPUs (Intel Xeon).", "LAK single point with spin, and hyperfine couplings, in VASP (153 atoms): 2,021 s on 16 vCPUs (AMD EPYC).", "HSE06 single point with spin, and hyperfine couplings, in VASP (153 atoms): 3,187 s on 32 vCPUs (AMD EPYC)."]}